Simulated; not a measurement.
{"formula": "CdCl2", "space_group": "R-3m", "property": "the optical frequencies, with the atoms that move in each", "method": {"name": "lattice dynamics at Γ, starting from the crystal as relaxed in rev-vdW-DF2", "program": "VASP 6.6.1", "run_in": "rev-vdW-DF2", "as_run": ["VASP calculated the vibrations at Γ from displacements in rev-vdW-DF2, for the relaxed crystal."], "in_general": "The harmonic frequencies at the zone centre of the primitive cell are calculated in the ground state's own method and magnetic order, for a metal or an insulator. They leave out the longitudinal shift, anharmonicity and the rest of the zone, so they can't show that a crystal is stable. Against 15 or more crystals' measurements, r²SCAN's and HSE06's highest frequency was typically 2 or 3% off, more if soft. Our DFT code gives the force constants, or VASP the forces on displaced atoms, from which our own scripts take them. The scripts impose the crystal's symmetry and the acoustic sum rule, and find the modes."}, "notes": ["VASP calculated the vibrations at Γ from displacements in rev-vdW-DF2, for the relaxed crystal."], "structure": {"cell": {"a": 3.852, "c": 17.533}, "sites": [["Cd", "3a", 0, 0, 0], ["Cl", "6c", 0, 0, 0.2509]], "relaxed_in": "rev-vdW-DF2", "starting_structure": "a measured one from the Crystallography Open Database"}, "values": {"lowest_optical_vibration_at_Γ_in_cm⁻¹": 125, "highest_vibration_at_Γ_without_the_longitudinal_shift_in_cm⁻¹": 222}, "notes_on_the_results": {"notes": ["Optical vibrations at Γ in cm⁻¹, each with the element that has the largest share of its kinetic energy: 125 (×2, 100% Cl), 148 (×2, 61% Cl), 201 (61% Cl), 222 (100% Cl). In a polar crystal these are the transverse frequencies.", "Each element's frequency in cm⁻¹, if one of its atoms moved in every primitive cell, all in step, with the other atoms held, as a root mean square over sites and directions: Cd 104 and Cl 148. That leaves out the forces between an atom and its own copies, the nearest 3.9 Å away, so an atom that moved alone could be far faster. The root mean square of all the frequencies at Γ, with the three acoustic ones as zero, is 135 cm⁻¹."]}, "run_times": {"this_calculation": ["VASP, rev-vdW-DF2 forces in one displaced cell for Γ phonons, 3 runs (3 atoms, 108 k-points): 19 to 30 s each on 16 vCPUs (AMD EPYC), summing to 72 s."]}}